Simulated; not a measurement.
{"formula": "TlAgBiBr6", "space_group": "P-31c", "property": "Bader charges", "method": {"name": "r²SCAN+rVV10, with Bader's analysis of the density", "program": "our DFT code", "known_error": "In our tests on over 100 crystals, our DFT code's and VASP's mean charges of an element differed by 0.01 e in the median, and by about 0.3 e at most, in perchlorates, where our DFT code's match a calculation with all the electrons."}, "notes": ["A Bader charge is not an oxidation state: in a salt it's usually smaller, and in an alloy it also counts how the atoms share the space.", "Our own script averages the atoms' charges, and gives any maximum of the density on a bond between two like atoms of a non-metal or metalloid to those atoms.", "Electrons between the atoms, as in an electride, count as an atom's unless the density has a maximum there.", "The values leave out spin–orbit coupling."], "caution": "The crystal's structure or ground state is in some doubt; see the notes after the results.", "structure": {"cell": {"a": 7.135, "c": 13.326}, "sites": [["Tl", "2b", 0, 0, 0], ["Ag", "2c", "1/3", "2/3", 0.25], ["Bi", "2d", "2/3", "1/3", 0.25], ["Br", "12i", 0.0083, 0.3548, 0.1285]], "relaxed_in": "r²SCAN+rVV10", "starting_structure": "a calculated one from the Alexandria database"}, "values": {"mean_charges_e": {"Tl": 0.84, "Ag": 0.59, "Bi": 1.52, "Br": -0.49}, "mean_basin_volumes_Å3": {"Tl": 26.9, "Ag": 18.7, "Bi": 22.0, "Br": 37.2}}, "ground_state": {"method": "r²SCAN+rVV10", "program": "our DFT code", "energy_above_hull_meV_per_atom": 54, "magnetic_order": "none"}, "notes_on_the_results": {"notes": ["The remaining notes are on the crystal's structure and ground state.", "In our runs, under 1% of the halogen-rich crystals that began from a measured structure were metals without moments. So the real crystal may distort, split its valences or take moments, and have a gap, though HSE06 seldom opened one in such a metal's own structure."]}, "run_times": {"this_property": ["Our DFT code, r²SCAN+rVV10 single point with Bader charges (18 atoms, 196 k-points): 31 s on 16 vCPUs (Intel Xeon)."]}}